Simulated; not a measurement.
{"formula": "YRhGe3", "space_group": "Pmn2_1", "property": "orbital make-up of the electronic states", "method": {"name": "r²SCAN, with Löwdin's projections of the states", "program": "our DFT code", "known_error": "In our tests on 61 crystals, our DFT code and VASP agreed within 0.05 eV on a centre and 1 point on a share nine times in ten, but another choice of orbitals often changes a share by 10 to 60% of itself, and typically moves a centre by 0.1 eV, or by 0.3 for an early metal's d and 0.7 for a metal's p."}, "notes": ["Our DFT code projects the states on free atoms' orbitals, made orthogonal by Löwdin's method, and our own script averages over energy, so counts and shares are approximate.", "A shell's centre is the mean energy of the middle 80% of its filled states, over all its element's atoms, and its marks are the means around their 10% and 90% points. Its count includes its share of the bonds, so a formally empty shell has one too.", "Energies are from the Fermi level, and states are counted down to −12 eV, or −17 for Y 4d, Ge 4s and Ge 4p. A shell may have gaps between its marks, so its centre is a mean and needn't be a level. Weight in a distant band can pull a mark far out, and the centre too.", "Densities of states are of both spins, and are converged to about 5%, except beside narrow peaks and in dips. Those at the Fermi level are averaged over about 0.1 eV, so beside a steep edge they take in its tail.", "The rest of the states lies in shells that aren't named, such as most elements' outer s, or in no orbital, as between the atoms. Most metals' empty p shells aren't projected on, so their neighbours' counts and shares take in part of that weight.", "The d shell of Y is wide enough to take in part of the neighbours' states, so its weight in the filled states and at the Fermi level can be too high."], "caution": "The crystal's structure or ground state is in some doubt; see the notes after the results.", "values": {"filled_shells": {"Y 4d": {"electrons_per_atom": 2.1, "centre_eV": -2.81, "lower_mark_eV": -8.6, "upper_mark_eV": -0.4}, "Rh 4d": {"electrons_per_atom": 8.4, "centre_eV": -3.03, "lower_mark_eV": -5.1, "upper_mark_eV": -1.1}, "Ge 4s": {"electrons_per_atom": 1.4, "centre_eV": -8.53, "lower_mark_eV": -11.0, "upper_mark_eV": -3.8}, "Ge 4p": {"electrons_per_atom": 2.6, "centre_eV": -3.11, "lower_mark_eV": -7.2, "upper_mark_eV": -0.7}}, "states_at_the_fermi_level_per_eV_per_atom": 0.25, "mean_states_per_eV_per_atom_in_ranges_from_the_fermi_level": {"−1.5 to 0 eV": 0.59, "−0.3 to 0 eV": 0.39, "0 to 0.3 eV": 0.2, "0 to 1.5 eV": 0.28}, "shares_at_the_fermi_level_percent": {"Ge 4p": 49, "Y 4d": 21, "Rh 4d": 18, "Ge 4s": 7, "the rest": 5}, "states_at_the_fermi_level_per_eV_per_atom_of_its_element": {"Y 4d": 0.26, "Rh 4d": 0.23, "Ge 4s": 0.028, "Ge 4p": 0.2}}, "structure": {"cell": {"a": 5.956, "b": 5.615, "c": 5.766}, "sites": [["Y", "2a", 0, 0.1445, 0], ["Rh", "2a", 0, 0.6159, 0.2635], ["Ge", "2a", 0, 0.9109, 0.5569], ["Ge", "4b", 0.2324, 0.3174, 0.4593]], "relaxed_in": "r²SCAN", "starting_structure": "a calculated one from the Alexandria database"}, "ground_state": {"method": "r²SCAN", "program": "our DFT code", "energy_above_hull_meV_per_atom": 99, "magnetic_order": "none"}, "notes_on_the_results": {"notes": ["Within 1.5 eV of the Fermi level the density of states, per eV and atom and averaged over about 0.1 eV, is highest (0.72) at the lower end of that range. Within 1.5 eV of the Fermi level it is lowest (0.17) at +0.10 eV.", "The remaining notes are on the crystal's structure and ground state.", "Another structure of this formula, one built by analogy with a form of CeRhGe₃, in space group I4mm, lies 34 meV per atom below the crystal."]}, "run_times": {"this_property": ["Our DFT code, r²SCAN single point with density of states (10 atoms, 252 k-points, 1,584-point k-mesh for the density of states): 67 s on 16 vCPUs (Intel Xeon)."]}}